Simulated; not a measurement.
{"series": "H₂ molecules in amorphous Ga–Zn oxide (Ga:Zn = 1:2)", "what_changes": "the site", "about": "These values are gathered from the members' own records, and the series may have further members that aren't given here. A pair of members is compared in the methods that have both. The methods disagree on it if two put it in opposite orders, each by more than any stated margin, and it's otherwise too close to tell if one is within that margin. Signs are counted likewise. A percentage is null where the mean size is within the margin. Agreement between methods doesn't show that they're right.", "quantities": [{"quantity": "the formation energy at charge 0, where H₂ stays whole, in eV", "methods_and_checks": ["Plane-wave PAW DFT, in periodic amorphous cells of about 72 metal atoms that a learned potential quenched and r²SCAN relaxed. r²SCAN found the structures, and the hybrids are single points there. DD-PBE0 has 1/ε∞ of exact exchange, and HISS is a double range-separated hybrid. \"HSE06, relaxed\" is no single point, but has each structure converged again in HSE06. At each charge DFT relaxed starting structures about the site, and for a full shell that stayed there a learned potential proposed more. The lowest form at the site was taken, which needn't be the lowest in the cell. Where hops were searched, it then settled, step by step, into any lower minimum that it reaches with its electrons kept, either over less than 0.2 eV or, if that minimum is no hop away, by a way no higher than its lowest hop. Values are for the settled form unless they say otherwise. Only intact H₂ was searched, and a split pair may lie lower. Its turning is treated as a harmonic vibration, which is crude in a wide void. A formation energy has the Fermi level at the conduction edge, counts O from ½O₂ and H from ½H₂ at rest, and has Kumagai and Oba's correction for a charge's images. A level (q/q′) is the Fermi level at which those charges tie. Levels are counted from the same method's conduction edge in the perfect cell, with its atoms at rest, so a negative one is in the gap and a positive one in the band. A site that has no such form, as one that traps nothing, has no value. From each method's conduction edge, 29 levels lay on average 0.57 eV higher in r²SCAN than in the RPA with G₀W₀'s edge, and 0.40 higher in HSE06 (19 and 14% of G₀W₀'s gap). DD-PBE0's and HISS's differed from the RPA's by 2 and 5% of it (root mean squares), though their gaps are 17% wider. In a larger sample r²SCAN's offset from the RPA was about 60% greater in Ga₂O₃ than in In-rich films, and HSE06's 35% (from seven and eight levels), so both probably understate a fall in levels with Ga. Shallow forms may ionise in a larger cell, and are commonest in films with little Ga. We found no measured energy of H₂ in such a film, so that is unchecked. In crystalline ZnO, r²SCAN's harmonic H–H stretch was 1.4% under the one that measured lines imply."], "members": [{"member": "cell 1, site 110", "r²SCAN": -0.1, "HSE06": 0.0, "DD-PBE0": -0.01, "HISS": -0.04, "HSE06, relaxed": -0.01}, {"member": "cell 2, site 140", "r²SCAN": 0.12, "HSE06": 0.23, "DD-PBE0": 0.21, "HISS": 0.16, "HSE06, relaxed": 0.23}, {"member": "cell 3, site 99", "note": "Its defect led to a lower form of the cell.", "r²SCAN": -0.07, "HSE06": 0.04, "DD-PBE0": 0.03, "HISS": 0.01, "HSE06, relaxed": 0.04}, {"member": "cell 4, site 80", "r²SCAN": -0.09, "HSE06": -0.01, "DD-PBE0": -0.01, "HISS": -0.03, "HSE06, relaxed": -0.01}, {"member": "cell 5, site 115", "r²SCAN": -0.07, "HSE06": 0.03, "DD-PBE0": 0.01, "HISS": -0.02, "HSE06, relaxed": 0.03}, {"member": "cell 6, site 88", "r²SCAN": -0.03, "HSE06": 0.07, "DD-PBE0": 0.06, "HISS": 0.04, "HSE06, relaxed": 0.07}, {"member": "cell 7, site 93", "r²SCAN": 0.0, "HSE06": 0.12, "DD-PBE0": 0.1, "HISS": 0.08, "HSE06, relaxed": 0.12}], "agreement": {"margin": 0.05, "all methods": {"on_each_member's_sign": {"agree": 1, "disagree": 0, "too_close_to_tell": 6}, "on_each_pair's_order": {"agree": 12, "disagree": 0, "too_close_to_tell": 9}}, "HSE06 against r²SCAN": {"on_each_member's_sign": {"agree": 1, "disagree": 0, "too_close_to_tell": 6}, "on_each_pair's_order": {"agree": 12, "disagree": 0, "too_close_to_tell": 9}, "mean_difference": 0.103, "mean_absolute_difference_as_percent_of_the_mean_size": 150.0, "mean_absolute_difference_in_changes_between_members_as_percent_of_their_mean_size": 17.0}, "DD-PBE0 against r²SCAN": {"on_each_member's_sign": {"agree": 1, "disagree": 0, "too_close_to_tell": 6}, "on_each_pair's_order": {"agree": 12, "disagree": 0, "too_close_to_tell": 9}, "mean_difference": 0.09, "mean_absolute_difference_as_percent_of_the_mean_size": 131.2, "mean_absolute_difference_in_changes_between_members_as_percent_of_their_mean_size": 11.4}, "HISS against r²SCAN": {"on_each_member's_sign": {"agree": 1, "disagree": 0, "too_close_to_tell": 6}, "on_each_pair's_order": {"agree": 12, "disagree": 0, "too_close_to_tell": 9}, "mean_difference": 0.0629, "mean_absolute_difference_as_percent_of_the_mean_size": 91.7, "mean_absolute_difference_in_changes_between_members_as_percent_of_their_mean_size": 21.6}, "HSE06, relaxed against r²SCAN": {"on_each_member's_sign": {"agree": 1, "disagree": 0, "too_close_to_tell": 6}, "on_each_pair's_order": {"agree": 12, "disagree": 0, "too_close_to_tell": 9}, "mean_difference": 0.101, "mean_absolute_difference_as_percent_of_the_mean_size": 147.9, "mean_absolute_difference_in_changes_between_members_as_percent_of_their_mean_size": 19.3}}}, {"quantity": "the barrier of the lowest hop found at charge 0 (from H₂ to one H on metal and a hydroxyl), in eV", "methods_and_checks": ["Plane-wave PAW DFT, in periodic amorphous cells of about 72 metal atoms that a learned potential quenched and r²SCAN relaxed. r²SCAN found the structures, and the hybrids are single points there. DD-PBE0 has 1/ε∞ of exact exchange, and HISS is a double range-separated hybrid. \"HSE06, relaxed\" is no single point, but has each structure converged again in HSE06. At each charge DFT relaxed starting structures about the site, and for a full shell that stayed there a learned potential proposed more. The lowest form at the site was taken, which needn't be the lowest in the cell. Where hops were searched, it then settled, step by step, into any lower minimum that it reaches with its electrons kept, either over less than 0.2 eV or, if that minimum is no hop away, by a way no higher than its lowest hop. Values are for the settled form unless they say otherwise. Only intact H₂ was searched, and a split pair may lie lower. Its turning is treated as a harmonic vibration, which is crude in a wide void. A hop moves an O or H by over 1.5 Å to another site, or changes what an H is bonded to. It keeps any trapped electrons at every minimum and saddle on its way, and in r²SCAN has a barrier back of at least 0.15 eV. Its barrier is r²SCAN's highest saddle over the start, with no zero-point energy or correction for images. Where it has several, those within 0.1 eV of that one were tested too, and some lower ones, as where its prefactor is large. Its rate adds the waiting time over any of them that lengthens the wait by a quarter or more in some method. An untested one may still be the slowest. A rate is along that one way, and counts no time in any minimum but the start. A hop's end may fall further. A single hop may be undone, so these aren't the activation energies of diffusion. A hop is a site's lowest of its sort in r²SCAN, even where the defect would sooner ionise. A site has no value where none of that sort was converged, and may have none where its search suggests a lower one, so those that have one needn't be typical. Nor has it one in a method in which the hop is shallow, with a filled level at its start or a counted saddle over the conduction edge or within 0.3 eV of it. Against the RPA at the same structures, 36 barriers of defects with H were on average 12% lower in r²SCAN, and 7 to 8% in HSE06 and DD-PBE0, while HISS's scattered by 12%. For 24 of bare vacancies, the root mean square difference was 5% in HSE06 and DD-PBE0, 10% in r²SCAN and 14% in HISS. Converged again in cells eight times as large, in r²SCAN at the lower cutoff, 61 barriers moved by 0.10 eV (root mean square; 12% of their mean), and most where the defect rearranges the film widely. Nine more had saddles whose filled level lay over r²SCAN's conduction edge or within 0.3 eV of it, and at least four of those ionised. Even with their electrons kept at the defect, the nine fell by 25% on average (17% in HSE06 at those structures), and two by over 75%. We found no measured barrier or rate that is known to be this defect's, so these values are unchecked. Models of films' anneals and transistors' drift that were built on like calculations have missed their tests against measurements."], "members": [{"member": "cell 1, site 110", "r²SCAN": 0.26, "HSE06": 0.28, "DD-PBE0": 0.3, "HISS": 0.33, "HSE06, relaxed": 0.28}, {"member": "cell 2, site 140", "r²SCAN": 0.76, "HSE06": 0.76, "DD-PBE0": 0.79, "HISS": 0.86, "HSE06, relaxed": 0.76}, {"member": "cell 3, site 99", "note": "Its defect led to a lower form of the cell.", "r²SCAN": 0.51, "HSE06": 0.52, "DD-PBE0": 0.53, "HISS": 0.59, "HSE06, relaxed": 0.52}, {"member": "cell 4, site 80", "r²SCAN": 0.5, "HSE06": 0.47, "DD-PBE0": 0.46, "HISS": 0.43, "HSE06, relaxed": 0.47}, {"member": "cell 5, site 115", "r²SCAN": 0.26, "HSE06": 0.29, "DD-PBE0": 0.31, "HISS": 0.36, "HSE06, relaxed": 0.3}, {"member": "cell 6, site 88", "r²SCAN": 0.23, "HSE06": 0.24, "DD-PBE0": 0.26, "HISS": 0.31, "HSE06, relaxed": 0.25}, {"member": "cell 7, site 93", "r²SCAN": 0.68, "HSE06": 0.66, "DD-PBE0": 0.66, "HISS": 0.68, "HSE06, relaxed": 0.67}], "agreement": {"margin": 0.05, "all methods": {"on_each_member's_sign": {"agree": 7, "disagree": 0}, "on_each_pair's_order": {"agree": 17, "disagree": 0, "too_close_to_tell": 4}}, "HSE06 against r²SCAN": {"on_each_member's_sign": {"agree": 7, "disagree": 0}, "on_each_pair's_order": {"agree": 17, "disagree": 0, "too_close_to_tell": 4}, "mean_difference": 0.00286, "mean_absolute_difference_as_percent_of_the_mean_size": 3.8, "mean_absolute_difference_in_changes_between_members_as_percent_of_their_mean_size": 10.1}, "DD-PBE0 against r²SCAN": {"on_each_member's_sign": {"agree": 7, "disagree": 0}, "on_each_pair's_order": {"agree": 17, "disagree": 0, "too_close_to_tell": 4}, "mean_difference": 0.0157, "mean_absolute_difference_as_percent_of_the_mean_size": 7.2, "mean_absolute_difference_in_changes_between_members_as_percent_of_their_mean_size": 14.9}, "HISS against r²SCAN": {"on_each_member's_sign": {"agree": 7, "disagree": 0}, "on_each_pair's_order": {"agree": 17, "disagree": 0, "too_close_to_tell": 4}, "mean_difference": 0.0514, "mean_absolute_difference_as_percent_of_the_mean_size": 15.6, "mean_absolute_difference_in_changes_between_members_as_percent_of_their_mean_size": 26.9}, "HSE06, relaxed against r²SCAN": {"on_each_member's_sign": {"agree": 7, "disagree": 0}, "on_each_pair's_order": {"agree": 17, "disagree": 0, "too_close_to_tell": 4}, "mean_difference": 0.00714, "mean_absolute_difference_as_percent_of_the_mean_size": 4.1, "mean_absolute_difference_in_changes_between_members_as_percent_of_their_mean_size": 10.8}}}, {"quantity": "the barrier of the lowest hop found at charge 0 (H₂ moves to another place), in eV", "methods_and_checks": ["Plane-wave PAW DFT, in periodic amorphous cells of about 72 metal atoms that a learned potential quenched and r²SCAN relaxed. r²SCAN found the structures, and the hybrids are single points there. DD-PBE0 has 1/ε∞ of exact exchange, and HISS is a double range-separated hybrid. \"HSE06, relaxed\" is no single point, but has each structure converged again in HSE06. At each charge DFT relaxed starting structures about the site, and for a full shell that stayed there a learned potential proposed more. The lowest form at the site was taken, which needn't be the lowest in the cell. Where hops were searched, it then settled, step by step, into any lower minimum that it reaches with its electrons kept, either over less than 0.2 eV or, if that minimum is no hop away, by a way no higher than its lowest hop. Values are for the settled form unless they say otherwise. Only intact H₂ was searched, and a split pair may lie lower. Its turning is treated as a harmonic vibration, which is crude in a wide void. A hop moves an O or H by over 1.5 Å to another site, or changes what an H is bonded to. It keeps any trapped electrons at every minimum and saddle on its way, and in r²SCAN has a barrier back of at least 0.15 eV. Its barrier is r²SCAN's highest saddle over the start, with no zero-point energy or correction for images. Where it has several, those within 0.1 eV of that one were tested too, and some lower ones, as where its prefactor is large. Its rate adds the waiting time over any of them that lengthens the wait by a quarter or more in some method. An untested one may still be the slowest. A rate is along that one way, and counts no time in any minimum but the start. A hop's end may fall further. A single hop may be undone, so these aren't the activation energies of diffusion. A hop is a site's lowest of its sort in r²SCAN, even where the defect would sooner ionise. A site has no value where none of that sort was converged, and may have none where its search suggests a lower one, so those that have one needn't be typical. Nor has it one in a method in which the hop is shallow, with a filled level at its start or a counted saddle over the conduction edge or within 0.3 eV of it. Against the RPA at the same structures, 36 barriers of defects with H were on average 12% lower in r²SCAN, and 7 to 8% in HSE06 and DD-PBE0, while HISS's scattered by 12%. For 24 of bare vacancies, the root mean square difference was 5% in HSE06 and DD-PBE0, 10% in r²SCAN and 14% in HISS. Converged again in cells eight times as large, in r²SCAN at the lower cutoff, 61 barriers moved by 0.10 eV (root mean square; 12% of their mean), and most where the defect rearranges the film widely. Nine more had saddles whose filled level lay over r²SCAN's conduction edge or within 0.3 eV of it, and at least four of those ionised. Even with their electrons kept at the defect, the nine fell by 25% on average (17% in HSE06 at those structures), and two by over 75%. We found no measured barrier or rate that is known to be this defect's, so these values are unchecked. Models of films' anneals and transistors' drift that were built on like calculations have missed their tests against measurements."], "members": [{"member": "cell 1, site 110", "r²SCAN": 0.39, "HSE06": 0.41, "DD-PBE0": 0.4, "HISS": 0.39, "HSE06, relaxed": 0.41}, {"member": "cell 2, site 140", "r²SCAN": 0.63, "HSE06": 0.63, "DD-PBE0": 0.61, "HISS": 0.59, "HSE06, relaxed": 0.63}, {"member": "cell 3, site 99", "note": "Its defect led to a lower form of the cell.", "r²SCAN": 1.16, "HSE06": 1.15, "DD-PBE0": 1.09, "HISS": 0.98, "HSE06, relaxed": 1.15}, {"member": "cell 4, site 80", "r²SCAN": 1.09, "HSE06": 1.12, "DD-PBE0": 1.11, "HISS": 1.12, "HSE06, relaxed": 1.12}, {"member": "cell 5, site 115", "r²SCAN": 0.57, "HSE06": 0.58, "DD-PBE0": 0.57, "HISS": 0.55, "HSE06, relaxed": 0.58}, {"member": "cell 6, site 88", "r²SCAN": 1.18, "HSE06": 1.18, "DD-PBE0": 1.21, "HISS": 1.29, "HSE06, relaxed": 1.18}, {"member": "cell 7, site 93", "r²SCAN": 0.99, "HSE06": 1.0, "DD-PBE0": 0.98, "HISS": 0.95, "HSE06, relaxed": 1.01}], "agreement": {"margin": 0.05, "all methods": {"on_each_member's_sign": {"agree": 7, "disagree": 0}, "on_each_pair's_order": {"agree": 17, "disagree": 1, "too_close_to_tell": 3}}, "HSE06 against r²SCAN": {"on_each_member's_sign": {"agree": 7, "disagree": 0}, "on_each_pair's_order": {"agree": 18, "disagree": 0, "too_close_to_tell": 3}, "mean_difference": 0.00857, "mean_absolute_difference_as_percent_of_the_mean_size": 1.3, "mean_absolute_difference_in_changes_between_members_as_percent_of_their_mean_size": 4.2}, "DD-PBE0 against r²SCAN": {"on_each_member's_sign": {"agree": 7, "disagree": 0}, "on_each_pair's_order": {"agree": 18, "disagree": 0, "too_close_to_tell": 3}, "mean_difference": -0.00571, "mean_absolute_difference_as_percent_of_the_mean_size": 2.7, "mean_absolute_difference_in_changes_between_members_as_percent_of_their_mean_size": 10.0}, "HISS against r²SCAN": {"on_each_member's_sign": {"agree": 7, "disagree": 0}, "on_each_pair's_order": {"agree": 17, "disagree": 1, "too_close_to_tell": 3}, "mean_difference": -0.02, "mean_absolute_difference_as_percent_of_the_mean_size": 7.0, "mean_absolute_difference_in_changes_between_members_as_percent_of_their_mean_size": 26.2}, "HSE06, relaxed against r²SCAN": {"on_each_member's_sign": {"agree": 7, "disagree": 0}, "on_each_pair's_order": {"agree": 18, "disagree": 0, "too_close_to_tell": 3}, "mean_difference": 0.01, "mean_absolute_difference_as_percent_of_the_mean_size": 1.5, "mean_absolute_difference_in_changes_between_members_as_percent_of_their_mean_size": 4.5}}}]}